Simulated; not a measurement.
{"formula": "CaSnSiO5", "space_group": "C2/c", "property": "the elastic constants, and the bulk, shear and Young's moduli", "method": {"name": "small strains, starting from the crystal as relaxed in vdW-DF3-opt2", "program": "VASP 6.6.1", "run_in": "vdW-DF3-opt2", "as_run": ["VASP strained the relaxed crystal, in vdW-DF3-opt2."], "in_general": "The cell is strained slightly along each independent direction, its atoms are relaxed, and the elastic constants are read from the stresses, in the ground state's own method and magnetic order. The moduli are Hill's means for a dense polycrystal at 0 K. They say how a perfect crystal gives at first, and nothing of when it yields or breaks. Our DFT code, VASP or ABINIT gives the forces and stresses, and our own scripts fit the constants to them. Outside our DFT code they also relax the atoms, and they correct VASP's stress for its cutoff."}, "notes": ["VASP strained the relaxed crystal, in vdW-DF3-opt2."], "caution": "Some of these results are doubtful; see the notes after them.", "values": {"bulk_modulus_in_GPa": null, "shear_modulus_in_GPa": null, "Young's_modulus_in_GPa": null}, "structure": {"cell": {"a": 6.69, "b": 8.95, "c": 7.162, "beta": 113.31}, "sites": [["Ca", "4e", 0, 0.3386, 0.25], ["Sn", "4a", 0, 0, 0], ["Si", "4e", 0, 0.6816, 0.25], ["O", "4e", 0, 0.0907, 0.25], ["O", "8f", 0.1133, 0.2128, 0.6294], ["O", "8f", 0.1731, 0.4334, 0.9164]], "relaxed_in": "vdW-DF3-opt2", "starting_structure": "a measured one from the Crystallography Open Database"}, "notes_on_the_results": {"notes": ["Stiffness: a strain of about 1% moves atoms by up to 0.23 Å, too far for the stresses to be taken as linear in it, so there are no reliable elastic constants. The crystal is very soft along that motion, or unstable. Atoms of the site Ca move furthest, one of them roughly along c, under the strain ε₅ = −1.5%, ε₆ = +1.5% (x along a and y in the plane of a and b).", "A linear fit to the stresses all the same gives, in GPa, C₁₁ = 181, C₁₂ = 71.1, C₁₃ = 59.7, C₂₂ = 298, C₂₃ = 89.2, C₃₃ = 196, C₄₄ = 29.6, C₅₅ = 77.5, C₆₆ = 2.7, C₁₅ = 36.7, C₂₅ = 3.7, C₃₅ = −13.2, C₄₆ = 50.3 (atoms relaxed under strains of about 1%, x along a and y in the plane of a and b). By those the crystal would be mechanically unstable. These numbers may be far off, and don't count as results."]}, "run_times": {"this_calculation": ["The learned potential PET-OMat, finite-difference Hessian to precondition DFT's relaxation, 8 runs (16 atoms): 9 to 11 s each on 4 vCPUs (AMD EPYC), summing to 79 s.", "VASP, vdW-DF3-opt2 relaxation in a fixed cell for the elastic constants, 8 runs (16 atoms, 100 k-points): from 2.6 min (2 steps) to 23 min (11 steps) on 32 vCPUs, summing to 71 min.", "Together these used 38 vCPU-hours."]}}